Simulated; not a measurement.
{"property": "capture of carriers at a defect's level", "host": "zinc-blende CdTe", "formula": "CdTe", "space_group": "F-43m", "defect": "an interstitial Te", "symbol": "Te_i", "level": "(+1/0)", "series": ["Capture at the levels of Te_i in zinc-blende CdTe", "Capture at the (+1/0) level of Te_i in zinc-blende CdTe, alone and with a neighbouring defect", "Capture at the (+1/0) level of interstitials in zinc-blende CdTe", "Capture at the (+1/0) level of interstitial Te, in several hosts"], "method": "Every value is calculated by DFT, and not measured, in our plane-wave PAW DFT code. Each is under its method's name: the screened hybrid HSE06; DD-r²SCAN, which is r²SCAN with a share of 1/ε∞ = 0.133 of unscreened exact exchange; the middle-range hybrid HISS; or plain r²SCAN, whose gap is too narrow. The cell has 216 sites, on r²SCAN's lattice, with one mean-value k-point and smooth cutoffs centred on 330 eV (HSE06 and HISS) and 540 eV (DD-r²SCAN and r²SCAN). The defect's runs and the band edges take large frozen cores for Cd and Te. Each charge's start came from a search of many sites, shapes and spins in r²SCAN and HSE06. HSE06 relaxed those starts. To find two states that a downhill path joins, one charge's structure is then given the other charge and relaxed. Each method relaxed both states at those spins, and followed each along the line through the minima, with closed shells kept unpolarised. Lower electronic states were searched for at both minima's structures, and not at the other points. The points take a looser SCF tolerance than the default, which moved a test's energy by under 0.2 meV. Where the carrier leaves its orbital on the defect, the difference of the two curves is extended as a straight line. Levels have Kumagai and Oba's correction (Phys. Rev. B 89, 195205), and count from that method's own band edges. The ions beyond the cell are added, as a second vibration that a point charge displaces, to the relaxation energies, Huang–Rhys factors, light, barriers and cross-sections. Cross-sections follow Alkauskas, Yan and Van de Walle (Phys. Rev. B 90, 075202), on each method's anharmonic curves. All take HSE06's electron–phonon coupling with the bands within 26 meV of the edge, uncorrected for the cell's charge, and a point charge's Sommerfeld factor at HSE06's harmonic mean mass. That analysis is by our own code. There is no spin–orbit coupling, dispersion term, vibrational entropy or narrowing of the gap by vibrations.", "lab_check": {"result": "This kind missed most of the marks that were set before it was compared with measurements. Only its levels passed. The figures are HSE06's, mostly for Si, Ge and GaN, and no gate oxide or silicon nitride was checked.", "levels": "Passed in HSE06 and DD-r²SCAN, and missed in the other two. 55 of 57 were found, and missed by 0.13 eV on average (10% of the gap), and by up to 0.67. DD-r²SCAN's missed by 0.13, HISS's by 0.18 and r²SCAN's by 0.28. Differences within a host missed by 0.14 eV, which is 90% of their mean size, though those over 0.2 eV had the right sign in 93% of pairs. The only three in oxides (Ga₂O₃ and ZnO) were all about 0.4 eV too shallow (34 to 71% of their depth). HSE06's gaps of GaN and AlN are 8% too narrow, and the other hybrids' 5 to 16% too wide. Oxides' gaps may be further off.", "relaxation_energies": "Missed. 20 were too large by 0.17 eV on average (53% of the measured mean), as an offset and not a factor, and the other hybrids' were larger still. In GaN about 0.07 eV of that comes from how the measured ones are defined. Changes within a host were good to 28%, and those over 0.1 eV had the right sign in 96% of pairs. Ten phonon energies were 37% too low, largely as they leave out the ions beyond the cell.", "light": "Missed. All 16 energies were too low, by 0.45 eV on average (17%; DD-r²SCAN's missed by 12% and HISS's by 11%) and by up to 1.3 in ZnO, though changes over 0.2 eV within a host all had the right sign. Ten widths in GaN were within 11% on average, but their order was unreliable.", "cross_sections": "Missed badly. 30 of 44 got a value. The 16 that release under three times their relaxation energy were off by a median factor of 10, and by up to 10⁵. The other 14 were off by a median factor of about 6,000, and by up to 10¹⁰ or more, nearly all too low, as were all 7 at attractive centres.", "barriers": "Missed. The cross-sections' own had a value for only 11, which missed by 0.02 eV on average, or as much as their size. Of the 16 classical barriers on the curves, 8 were under 0.1 eV, and the rest were 0.12 to 2.3 eV. So a high barrier or a small cross-section here doesn't show that the real capture is slow."}, "known_error": "A random sample, of 69 levels of 25 defects, was repeated in HSE06 in a cell about twice as large, at one k-point. In gaps over 2 eV the levels moved by 0.3% of the gap on average, the relaxation energies by 1.5% of their mean and the barriers by 5% of theirs. In narrower gaps those were 1.3%, 7% and 27%, the last mostly in a few cases. Cross-sections typically moved under twofold, but at worst by over 10⁵ (in Ge). By the later, fuller set of those repeats, about one in nine distances between the minima, and one in seven Huang–Rhys factors, moved by 10% or more. Searching 26 crossings in all coordinates changed their barriers by about 20% of their mean, and lowered 5 by over 0.1 eV. In a small cell, VASP's HSE06 repeated 172 sums of the two relaxation energies to 0.3% of their mean in the wider gaps, and to 0.5% in the narrower. In one more it ended in another electronic state, and was 55% higher. A barrier that rests on an extended curve is rough. Searching 47 defects again, with three times the random moves, found a state that was over 0.1 eV lower at 5 of their 154 stable charges (3%), all in oxides.", "definitions": "Q is the mass-weighted distance along the straight line from the higher charge's minimum (x = 0) to the lower's (x = 1). A charge's relaxation energy is its energy at the other's structure above its own minimum. Its phonon energy is from the cell's curvature along Q about that minimum, and its Huang–Rhys factor counts the phonons in its relaxation. A barrier on the curves is the least classical energy at which the two states meet, with the carrier at its band's edge. Tunnelling or a crossing off the line can make a real activation energy far lower, and a repulsive centre's field adds to it. Marcus's is (released − λ)²/4λ, for the mean relaxation energy λ, where the two are within twofold. A capture is inverted if it releases more than the final charge's relaxation energy. Light's energies are vertical ones, between the level and that band's edge. They're given where they lie in the gap and both charges keep the carrier on the defect, and don't show that it glows. A width is at half height, for a Gaussian. It takes one vibration along the line for all those in the cell, and so is narrower than they would give wherever soft and stiff ones both take part. A cross-section is for direct capture by many phonons alone, into one final structure, and is the coefficient over √(3kT/m), with the density-of-states mass. It leaves out capture through excited or hydrogen-like states, other vibrations, Auger capture and light, so a real one can be far larger. The carrier is taken to be in its band, though many oxides trap holes by themselves. A host's atom between the sites, with an empty site beside it, has sometimes just swung aside by about 1 Å, with its bonds whole. A small v is a vacancy.", "notes_with_values_in_HSE06_unless_they_name_another_method": ["Some of these results are doubtful; see the notes after them."], "band_gap_eV": {"HSE06": 1.51, "DD-r²SCAN": 1.8, "HISS": 1.85, "r²SCAN": 1.17}, "level_above_valence_band_eV": {"HSE06": 0.33, "DD-r²SCAN": 0.42, "HISS": 0.41, "r²SCAN": 0.15}, "distance_between_the_minima_u½Å": {"HSE06": 9.19, "DD-r²SCAN": 8.52, "HISS": 9.78, "r²SCAN": 9.21}, "longest_move_of_an_atom_Å": {"HSE06": 0.31, "DD-r²SCAN": 0.29, "HISS": 0.37, "r²SCAN": 0.35}, "part_of_each_relaxation_energy_from_ions_beyond_the_cell_eV": 0.04, "states": [{"charge": 1, "net_spin_μB": 1, "structure_in_HSE06": "One Te lies between the sites, with 1 Te at 2.69 Å and 3 Cd at 2.85 to 3.20 Å. One Te lies between the sites, with 2 Te at 2.69 to 3.44 Å and 3 Cd at 2.82 to 3.35 Å. A 4-fold site of Te is empty, 1.37 Å from the Te and 1.51 Å from the Te. Those two atoms are 2.69 Å apart.", "relaxation_energy_eV": {"HSE06": 0.25, "DD-r²SCAN": 0.24, "HISS": 0.28, "r²SCAN": 0.2}, "phonon_energy_meV": {"HSE06": 4, "DD-r²SCAN": 5, "HISS": 4, "r²SCAN": 4}, "Huang_Rhys_factor": {"HSE06": 55.0, "DD-r²SCAN": 46.0, "HISS": 61.0, "r²SCAN": 39.0}}, {"charge": 0, "net_spin_μB": 0, "structure_in_HSE06": "One Te lies between the sites, with 1 Te at 2.73 Å and 2 Cd at 2.77 to 2.87 Å. One Te lies between the sites, with 1 Te at 2.73 Å and 2 Cd at 2.77 to 2.87 Å. A 4-fold site of Te is empty, 1.45 Å from the Te and 1.45 Å from the Te. Those two atoms are 2.73 Å apart.", "relaxation_energy_eV": {"HSE06": 0.29, "DD-r²SCAN": 0.29, "HISS": 0.35, "r²SCAN": 0.26}, "phonon_energy_meV": {"HSE06": 8, "DD-r²SCAN": 7, "HISS": 9, "r²SCAN": 5}, "Huang_Rhys_factor": {"HSE06": 34.0, "DD-r²SCAN": 38.0, "HISS": 37.0, "r²SCAN": 44.0}}], "electron_capture": {"reaction": "Te_i(+1) + e⁻ → Te_i(0)", "centre": "attractive", "energy_released_eV": {"HSE06": 1.19, "DD-r²SCAN": 1.38, "HISS": 1.44, "r²SCAN": 1.02}, "barrier_on_the_curves_eV": {"HSE06": "not found, as the level stops moving", "DD-r²SCAN": "not found, as too few points count", "HISS": "not found, as the level stops moving", "r²SCAN": 1.32}, "Marcus's_barrier_eV": {"HSE06": 0.78, "DD-r²SCAN": 1.16, "HISS": 1.01, "r²SCAN": 0.69}, "emitted_light_eV": {"HSE06": 0.89, "DD-r²SCAN": 1.09, "HISS": 1.09, "r²SCAN": 0.76}, "its_width_at_0_K_eV": {"HSE06": 0.08, "DD-r²SCAN": 0.1, "HISS": 0.08, "r²SCAN": 0.1}, "absorbed_light_that_frees_the_carrier_eV": {"HSE06": 1.43, "DD-r²SCAN": 1.62, "HISS": 1.72}, "no_cross_section": "The curves give none."}, "hole_capture": {"reaction": "Te_i(0) + h⁺ → Te_i(+1)", "centre": "neutral", "energy_released_eV": {"HSE06": 0.33, "DD-r²SCAN": 0.42, "HISS": 0.41, "r²SCAN": 0.15}, "barrier_rests_on_an_extended_curve_in": "HSE06, DD-r²SCAN and HISS", "barrier_on_the_curves_eV": {"HSE06": 0.01, "DD-r²SCAN": 0.05, "HISS": 0.03, "r²SCAN": 0.0}, "Marcus's_barrier_eV": {"HSE06": 0.0, "DD-r²SCAN": 0.02, "HISS": 0.01, "r²SCAN": 0.01}, "emitted_light_eV": {"HSE06": 0.08, "DD-r²SCAN": 0.18, "HISS": 0.13}, "its_width_at_0_K_eV": {"DD-r²SCAN": 0.1}, "absorbed_light_that_frees_the_carrier_eV": {"HSE06": 0.62, "DD-r²SCAN": 0.71, "HISS": 0.76, "r²SCAN": 0.41}, "direct_multiphonon_cross_section_at_300_K_cm²": {"HSE06": 9.9e-16, "DD-r²SCAN": 2.3e-16, "HISS": 6.6e-16}, "its_range_among_the_hybrids_in_decades": 0.6, "in_HSE06": {"coupling_eV_per_u½Å": 0.0008, "coupling_taken_at": "Te_i(+1)", "Sommerfeld_factor_at_300_K": 1.0, "coefficient_at_300_K_cm³_per_s": 1.3e-08, "cross_section_cm²": {"150 K": 1.3e-15, "450 K": 7.5e-16}, "its_activation_energy_near_300_K_eV": -0.02}}, "agreement_between_methods": {"the_level_lies": {"in the gap's lower half": "HSE06, DD-r²SCAN, HISS and r²SCAN"}, "the_electron's_capture_is": {"inverted": "HSE06, DD-r²SCAN, HISS and r²SCAN"}, "the_hole's_capture_is": {"inverted": "HSE06, DD-r²SCAN and HISS", "not inverted": "r²SCAN"}, "range_of_λ_among_the_hybrids_as_percent_of_its_mean": 18}, "atoms_in_HSE06": {"orbital_that_takes_the_carrier": "By Löwdin's projections at x = 0.5 and one k-point, which can make like atoms differ, it has 38% on Te1 (mostly p) and 34% on Te2 (mostly p), and 1% on the half of the atoms that is furthest from the defect.", "bonds_and_near_distances_that_change_most_Å_from_+1_to_0": ["Cd4–Te1 3.306 → 2.867", "Cd4–Te2 3.204 → 3.560", "Cd3–Te2 3.190 → 2.868", "Cd3–Te1 3.354 → 3.561", "Cd2–Te2 2.847 → 2.774", "Te6–Cd4 2.806 → 2.873"], "columns": "atom | place at x = 0, in Å from the defect's middle | move to x = 1, in Å | moments at x = 0 and 1, in μB | Bader charges likewise", "nearest_atoms": ["Te1 | 0.98 -0.14 -0.96 | 0.13 -0.01 0.28 | 0.42 0.00 | -0.18 -0.38", "Te2 | -0.94 -0.20 0.92 | -0.26 0.04 -0.16 | 0.32 0.00 | -0.26 -0.38", "Cd1 | 1.88 2.38 -1.87 | -0.02 -0.09 0.10 | 0.01 0.00 | 0.60 0.60", "Cd2 | -1.91 2.29 1.91 | -0.04 0.00 -0.07 | 0.01 0.00 | 0.60 0.60", "Cd3 | -1.93 -1.59 -1.78 | -0.12 0.13 0.12 | 0.01 0.00 | 0.63 0.65", "Cd4 | 1.78 -1.58 1.91 | 0.18 0.12 -0.18 | 0.01 0.00 | 0.63 0.65", "Te3 | 3.38 0.37 -3.38 | 0.02 0.00 0.04 | 0.01 0.00 | -0.63 -0.63", "Te4 | -3.43 0.35 3.42 | -0.05 0.02 0.00 | 0.00 0.00 | -0.63 -0.63", "Te5 | 3.31 -3.01 0.03 | 0.14 -0.14 -0.02 | 0.04 0.00 | -0.60 -0.62", "Te6 | -0.07 -3.05 3.43 | 0.10 0.13 -0.16 | 0.04 0.00 | -0.60 -0.60"]}, "curves_in_HSE06": {"columns": "x | Q in u½Å | the cell's energy in eV above its own minimum, of Te_i(+1) | of Te_i(0). Brackets mark a point that the curve leaves out, as one charge's electrons are changing their state there or before it, and a dash one that wasn't obtained.", "points": ["-2.55 | -23.44 | 2.612 | –", "-2.04 | -18.74 | 1.440 | –", "-1.54 | -14.17 | 0.684 | (0.971)", "-0.95 | -8.73 | 0.202 | (0.479)", "0.00 | 0.00 | 0.000 | 0.250", "0.25 | 2.30 | 0.010 | 0.185", "0.50 | 4.60 | 0.040 | 0.106", "0.75 | 6.89 | 0.100 | 0.033", "1.00 | 9.19 | 0.206 | 0.000", "1.55 | 14.21 | (0.700) | 0.266", "1.79 | 16.45 | – | 0.633", "2.10 | 19.32 | – | 1.443", "2.39 | 22.00 | – | 2.652"]}, "host_crystal": {"primitive_cell_Å": ["3.2787 -3.2787 0.0000", "-3.2787 0.0000 -3.2787", "3.2787 3.2787 0.0000"], "supercell_matrix": [[-3, -6, -3], [-3, 0, 3], [-3, 0, -3]], "nearest_image_Å": 19.7, "means_over_directions_in_r²SCAN": {"optical_permittivity": 7.52, "static_permittivity": 10.7, "mean_longitudinal_optical_phonon_meV": 20}, "masses_of_one_band_and_valley_in_HSE06": {"electron": {"density_of_states": 0.097, "harmonic_mean": 0.097}, "hole": {"density_of_states": 0.79, "harmonic_mean": 0.22}}}, "notes_on_the_results": {"notes_with_values_in_HSE06_unless_they_name_another_method": ["In HSE06 and HISS the level stops moving along the line before it reaches the conduction band. An excited state, which an extended curve may follow, or other motions could still take it there, so this doesn't show that electrons are captured slowly.", "In r²SCAN an atom ended over 0.25 Å from its start, so the values are for another structure than HSE06's."]}, "run_times": ["HSE06 relaxation and search for lower electronic states in our DFT code, 3 runs (217 atoms): 35 to 57 s each on one H100.", "HSE06 in our DFT code: both charges' relaxations, the points of both curves, and the searches for lower electronic states (217 atoms): 343 s on one H100.", "HSE06 relaxation of the perfect supercell, and band edges in the primitive cell, in our DFT code (216 atoms): 21 s on one H100.", "HSE06 electron–phonon couplings with the band edges in our DFT code (217 atoms): 366 s on one H100.", "DD-r²SCAN in our DFT code: both charges' relaxations, the points of both curves, and the searches for lower electronic states (217 atoms): 1,127 s on one H100.", "DD-r²SCAN relaxation of the perfect supercell, and band edges in the primitive cell, in our DFT code (216 atoms): 25 s on one H100.", "HISS in our DFT code: both charges' relaxations, the points of both curves, and the searches for lower electronic states (217 atoms): 402 s on one H100.", "HISS relaxation of the perfect supercell, and band edges in the primitive cell, in our DFT code (216 atoms): 27 s on one H100.", "r²SCAN in our DFT code: both charges' relaxations, the points of both curves, and the searches for lower electronic states (217 atoms): 6,312 s on 32 vCPUs (AMD EPYC 9755).", "r²SCAN relaxation of the perfect supercell, and band edges in the primitive cell, in our DFT code (216 atoms): 107 s on 32 vCPUs (Intel Xeon)."]}